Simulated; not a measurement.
{"step": "CCHC* → CHC* + C*", "face": "Ru(0001)", "about": "Part of a network of reactions for the thermal atomic layer deposition of Ru on itself. The slab was cut from the crystal at rev-vdW-DF2's lattice (a = 2.711, c = 4.276 Å), and is 6.4 Å thick, with its lowest 50% of atoms held. In rev-vdW-DF2's tests of this slab with Cl, CO and an adatom, a finer k-mesh than the energies' moved an energy of adsorption by up to 0.01 eV (0.5%), a wider cell (where the site was the same) by 0.01 eV (0.6%), and more held layers by 0.07 eV (3.3%), where the percentages are of those energies' mean size.", "method": "Plane-wave PAW DFT in our DFT code. rev-vdW-DF2 made the structures and vibrations, from starts that learned potentials proposed, and r²SCAN+rVV10, optB88-vdW and RPBE are single points on those structures. optB88-vdW is close kin to rev-vdW-DF2, so their agreement shows little, and RPBE has no dispersion, so it binds large fragments too weakly. A star marks what is adsorbed. Each fragment is alone in its cell on a clean face, where a film that grows is crowded and rough. Energies are electronic, with no zero-point energy unless they say so. The slab is Ru64, with its lowest 32 atoms held, in a cell of 1.02 nm² by 22.5 Å, with a dipole correction. Its k-mesh is 2×2 shifted for structures and 3×3 shifted for energies, which are extrapolated from a Gaussian smearing of 0.2 eV. Each energy had a search for lower electronic states. rev-vdW-DF2's also tested for a magnet, and the other methods have spin only where it found one. Wavenumbers are with the slab held still, so by the reduced mass the stretch of a bond to one of its atoms is too low, by up to about half where that atom is much the lighter. Reactants and products are each at their lowest found, and apart, from runs that aren't among those timed here. Atoms count as bonded within 1.22 times the sum of their covalent radii plus 0.1 Å, and hollows of different stacking aren't told apart.", "search": "The learned potential PET-MAD began 18 scans and 40 guesses with the bonds half made, and refined the lowest, which it also tried at 24 other places. Another learned potential climbed from 32 copies of the lowest tops. DFT tried 3 of the lowest paths, and a lower one may exist. Moves between sites and conformers are taken to be faster than the step. One calculator jumped between all these structures, which is the likely cause of any warning on its trajectory's energy.", "known_errors": ["Against 15 barriers of small molecules on Ru, Rh, Ir and NiAl, derived from measurements (three are those of functionals that match molecular beams, one of them RPBE), the mean absolute error was 0.41 eV (46% of the mean size) in rev-vdW-DF2, 0.50 (55%) in r²SCAN+rVV10, 0.35 (39%) in optB88-vdW and 0.16 (18%) in RPBE. On average rev-vdW-DF2 put the 7 from the gas 0.56 eV (77%) too low, the 5 splittings on the surface 0.29 eV (31%) too low and the 3 recombinations 0.28 eV (22%) too high. In rev-vdW-DF2, 29 differences between them of over 0.2 eV (0.87 on average) were 58% off, and 86% had the right sign. So rev-vdW-DF2 missed our pass mark (0.2 eV and 25%, with differences under 50% off and 85% right in sign). RPBE met it. Trends between faces are barely tested. No measured case had a halogen, a precursor or a large ligand, or was on Mo or a silicide.", "A random 162 steps were searched again on PET-MAD alone, about three times as hard and from another seed. In rev-vdW-DF2 its top was over 0.1 eV lower (about 14% of a typical barrier) in 24, and that much higher in 11. Only 10 of the lower ones were converged saddles that lead to the products, and those were at most 0.5 eV lower.", "As a test of the program alone, VASP made r²SCAN+rVV10 single points on the same structures for 1099 steps of smaller fragments without spin. Its barriers differed from our DFT code's by a mean 0.004 eV (0.6% of their mean size), and by at most 0.03."], "outcome": "The top is a saddle that was converged on DFT's forces, with a negative curvature along its mode. DFT relaxations from its two sides gave the structures before and after it. Those could stop at 0.05 eV/Å, so either may be a shelf and no true minimum.", "top_above_the_reactants_eV": {"rev-vdW-DF2": 0.91, "r²SCAN+rVV10": 0.86, "optB88-vdW": 0.95, "RPBE": 0.96, "range": "0.10 eV, 11% of their mean size (0.09 eV without RPBE)"}, "reaction_energy_eV": {"rev-vdW-DF2": -0.33, "r²SCAN+rVV10": -0.47, "optB88-vdW": -0.3, "RPBE": -0.27, "range": "0.20 eV, 58% of their mean size (0.17 eV without RPBE)", "signs": "agree"}, "rates": {"about": "By transition-state theory, at kT/h over the highest in free energy of the top and the two sides, with no tunnelling, diffusion or count of equivalent paths. Where two fragments meet, a constant is per site, and is to be multiplied by both coverages. The adsorbate's atoms vibrate harmonically on a rigid slab, with imaginary modes and those under 50 cm⁻¹ raised to that, which understates the entropy of what is loosely bound.", "°C": [200, 300, 400], "forward": {"rev-vdW-DF2_zero_point_change_to_the_top_eV": -0.08, "rev-vdW-DF2_prefactor_over_the_top_at_300_°C_per_s": "1.6e+13", "log10_rate_constant_per_s": {"rev-vdW-DF2": [4.3, 5.9, 7.1], "r²SCAN+rVV10": [4.7, 6.3, 7.4], "optB88-vdW": [3.9, 5.6, 6.8], "RPBE": [3.7, 5.5, 6.7], "range": [1.0, 0.8, 0.7], "range_without_RPBE": [0.8, 0.7, 0.6]}}, "backward": {"rev-vdW-DF2_zero_point_change_to_the_top_eV": -0.02, "rev-vdW-DF2_prefactor_over_the_top_at_300_°C_per_s": "8.6e+12", "log10_rate_constant_per_s": {"rev-vdW-DF2": [0.0, 2.3, 3.9], "r²SCAN+rVV10": [-1.1, 1.4, 3.1], "optB88-vdW": [-0.1, 2.2, 3.8], "RPBE": [0.0, 2.3, 3.9], "range": [1.1, 0.9, 0.8], "range_without_RPBE": [1.1, 0.9, 0.8]}}}, "in_rev-vdW-DF2": {"apart": {"CCHC*": "C to 3 Ru (×2); C to 1 Ru", "C*": "C to 3 Ru", "CHC*": "C to 3 Ru (×2)"}, "along_the_path": {"before": {"eV_against_the_top_on_the_structures_mesh": -0.91, "parting_C2–C4_Å": 1.46, "bonded": "C to 3 Ru (×2); C to 1 Ru"}, "top": {"eV_against_the_top_on_the_structures_mesh": 0.0, "parting_C2–C4_Å": 1.9, "bonded": "C to 3 Ru (×2); C to 2 Ru"}, "after": {"eV_against_the_top_on_the_structures_mesh": -0.38, "parting_C2–C4_Å": 2.62, "bonded": "C to 3 Ru (×2); C to 2 Ru"}}, "at_the_top": {"bonds_to_the_slab_Å": {"C1–Ru(s)": [1.95, 2.08, 2.11], "C2–Ru(s)": [2.26, 2.28], "C4–Ru(s)": [1.94, 1.95, 1.99]}, "own_bonds_Å": {"C1–C2": 1.39, "C2–H3": 1.09, "C2–C4": 1.9}, "bader_charge_e": -1.12, "bader_charges_e": {"C1": -0.48, "C2": -0.2, "H3": 0.13, "C4": -0.58}, "work_function_eV": {"clean": 5.3, "with_it": 5.06}, "d_band_centre_of_the_bonded_atoms_when_clean_eV": -1.46, "largest_move_of_a_slab_atom_Å": 0.16, "wavenumbers_cm-1": "325i 228 361 382 424 476 503 531 720 980 1242 3099", "structure_Å": "C1 0.00 0.00 1.31; C2 0.07 -1.30 1.80; H3 0.00 -1.64 2.83; C4 1.34 -2.53 1.12; Ru(s) -1.38 -0.97 0.09; Ru(s) 1.47 -0.85 0.06; Ru(s) 0.05 1.53 0.09; Ru(s) -0.07 -3.34 0.07; Ru(s) 2.81 -3.30 0.09"}}, "run_times": ["a search for a fragment's poses with the learned potential PET-MAD (68 atoms): 120 s on 16 vCPUs (AMD EPYC).", "a search for a step's saddles with the learned potential PET-MAD (68 atoms): 472 s on 16 vCPUs (AMD EPYC).", "rev-vdW-DF2 search for a saddle and its ends in our DFT code, with the learned potential PET-MAD choosing the steps, 2 runs (68 atoms): 244 to 310 s each on 16 vCPUs (AMD EPYC).", "rev-vdW-DF2 relaxation of a slab in our DFT code (64 atoms): 29 s on 16 vCPUs (AMD EPYC).", "rev-vdW-DF2 single point on a slab in our DFT code, with a search for lower electronic states, 3 runs (64 to 68 atoms): 16 to 310 s each on 16 vCPUs (AMD EPYC).", "r²SCAN+rVV10 single point on a slab in our DFT code, with a search for lower electronic states, 2 runs (64 to 68 atoms): 121 to 130 s each on 16 vCPUs (AMD EPYC).", "optB88-vdW single point on a slab in our DFT code, with a search for lower electronic states, 2 runs (64 to 68 atoms): 32 to 47 s each on 16 vCPUs (AMD EPYC).", "RPBE single point on a slab in our DFT code, with a search for lower electronic states, 2 runs (64 to 68 atoms): 24 to 35 s each on 16 vCPUs (AMD EPYC).", "searches for saddles and their ends with a learned potential, and not DFT (68 atoms): 23 s on one shared H100.", "rev-vdW-DF2 force constants of an adsorbate by finite differences in our DFT code (68 atoms): 346 s on 16 vCPUs (AMD EPYC)."]}